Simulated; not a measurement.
{"formula": "HfO2", "space_group": "P4_2/nmc", "property": "point defect", "of": {"defect": "interstitial As"}, "method": {"name": "HSE06 supercell at one k-point, with the atoms relaxed from where r²SCAN left them after a search in PBEsol, and corrected for its size", "program": "VASP 6.6.1, with our DFT code for the band gap and the permittivities, and pydefect 0.10.1 for the correction", "known_error": "This sort of defect wasn't checked systematically, but donors' levels deeper than 0.1 eV were 0.3 eV from measured ones on average, and anion vacancies' 0.5 eV; those tests had no relaxation in the hybrid. This method failed a later check on impurities of many sorts, though it would have passed without the cases in Ge. It missed 11 of 52 measured levels, and we allowed at most a fifth. With each missed one put at a band edge, it was off by 17% of the gap on average, and a guess of mid-gap by 24%. That leaves out 54 more, which it hadn't settled or hadn't been run for. Of the 33 in hosts other than Ge it missed 2, and was off by 9%, against that guess's 24%."}, "notes": ["Charges from +5 to −3 were calculated, in a supercell of 60 atoms whose images lie 9.5 Å apart. There, at one mean-value k-point, away from Γ, VASP relaxed 30 defect structures with PBEsol, and then, with r²SCAN, the best at each charge that the defect held. A relaxation stops, often at its first step in the second functional, once it is predicted to gain under 4 meV more in the first or 8 meV in the second, and that gain is counted. One that runs out of steps may have up to 50 meV left. The size correction (after Kumagai and Oba) uses a static permittivity of 17 to 174 by axis.", "Each charge's spin was chosen at a k-point that splits degenerate levels, and in PBEsol unless another came close there, so a higher one may be the true one. Only its likeliest places were calculated, so a lower one may have been missed. Only the nearest neighbours are listed, so longer bonds may be left out.", "The remaining notes are on the crystal's structure and ground state.", "The gap in r²SCAN is typically 20 to 30% too narrow, by our tests."], "caution": "Some of these results are doubtful; see the notes after them.", "structure": {"origin_choice": 2, "cell": {"a": 3.577, "c": 5.203}, "sites": [["Hf", "2a", 0.75, 0.25, 0.75], ["O", "4d", 0.25, 0.25, 0.0539]], "relaxed_in": "r²SCAN", "starting_structure": "a calculated one from the Materials Project"}, "values": {"stable_charges": null, "transition_levels": null}, "ground_state": {"method": "r²SCAN", "program": "our DFT code", "energy_above_hull_meV_per_atom": 48, "magnetic_order": "none"}, "notes_on_the_results": {"notes": ["The defect's levels aren't settled, since at a charge of +5, +1, −1, −2 and −3 the whole cell rearranged. Started from the same rearrangement, the perfect supercell gains nothing that matters in PBEsol, so the rearrangement is the defect's own, and reaches too far for this cell. The study goes on without counting those runs of the defect, so none of the numbers below is settled. That leaves no calculated state at a charge of −2, though one there may be stable. It may lie far lower, so any formation energy below may be far too high, and any charge beyond those that were calculated is a guess.", "VASP then relaxed the perfect cell and 13 of the defect's structures in HSE06, on the same lattice. The perfect cell's atoms hardly moved. The valence-band top is the perfect cell's highest level, moved by r²SCAN's step from its k-point to the true top, and the gap of 6.4 eV is HSE06's by our DFT code. These values leave out spin–orbit coupling, which hardly changes the ground state's gap.", "As the Fermi level rises through the gap, the defect's charge goes from +5 to +4, then +3, then −1, then −3. (+5/+4) lies 1.12 eV above the valence-band top and 5.24 eV below the conduction-band bottom. (+4/+3) lies 1.94 eV above the valence-band top and 4.43 eV below the conduction-band bottom. (+3/−1) lies 3.88 eV above the valence-band top and 2.49 eV below the conduction-band bottom. It takes more than one electron at once (negative U), and there the charge +2 lies 1.37 eV higher, +1 lies 0.39 eV higher and 0 lies 0.54 eV higher. (−1/−3) isn't settled: at a charge of −2, a state that holds its hole may be missing. Whatever that state's energy, the charges −1 and −3 cross 4.53 eV above the valence-band top and 1.84 eV below the conduction-band bottom. The charge of −1 may not be stable at all, since the state at a charge of −2 may lie lower.", "Counting from the valence-band top, the study from r²SCAN's energies, in the same gap, has (+5/+4) at 0.96 eV; (+4/+3) at 2.00 eV; (+3/−1) at 3.78 eV; (−1/−3) unsettled at 4.49 eV.", "At a charge of −3, it has 6 Hf at 2.55 to 2.80 Å and 8 O at 2.60 to 2.71 Å, and 4 O atoms have moved 0.7 to 0.9 Å away from it. At a charge of −1, it has 1 O at 1.85 Å, and one O atom has moved 1.0 Å away from it. At a charge of +3, it has 4 O at 1.76 to 1.99 Å, and one Hf atom has moved 1.5 Å away from it. At a charge of +4, with one unpaired electron and 81% of the atoms' spin on one As and four O, it has 4 O at 1.76 to 1.85 Å, and one Hf atom has moved 1.5 Å away from it. At a charge of +5, it has 5 O at 1.67 to 1.92 Å, and 2 O atoms have moved 0.8 to 1.0 Å away from it.", "The defect's own relaxation in HSE06 gained 0.04 eV at +5, 0.02 eV at +4, 0.02 eV at +3, 0.03 eV at +2, 0.03 eV at +1, 0.02 eV at 0, 0.02 eV at −1 and 0.01 eV at −3.", "At a charge of +4 the defect can capture an electron from the conduction-band bottom, which frees 4.43 eV. Its luminescence isn't settled, since its levels aren't, so these numbers are only for information. The atoms then move, by 6.9 amu^½ Å in mass-weighted distance, and give 1.81 eV to phonons, so the emission peaks at 2.62 eV. Of that relaxation, 0.48 eV is the correction for the cell's size, mostly for the ions' polarisation beyond it. The motion and its forces are only those within the cell. By the forces that set off that motion, the phonons' mean energy is 63 meV, and so the Huang–Rhys factor is 29. That makes the band 0.79 eV wide at half its height in the cold, and 0.87 eV at 300 K. The two states' parabolas cross 0.95 eV up, which is the classical barrier to capture without light. Any error in HSE06's gap passes into these energies.", "At a charge of +5, +1, −1, −2 and −3 at least one starting structure didn't settle, or rearranged the whole cell, and is left out. At a charge of +5 the correction for the cell's size is 1.8 eV. It takes the charge as a point, and hasn't been tested here at so high a charge, so what rests on that state is less sure than usual.", "These further numbers aren't settled. States at a charge of +5, +1, −1, −2 and −3 aren't counted, since the whole cell rearranged before the hybrid's own relaxation. If they are counted, then by HSE06's own states, at +5, +4, +3, +2, +1, 0, −1, −2 and −3, (+5/+3) lies 3.15 eV above the valence-band top, the metastable (−2/−3) lies 2.97 eV below the conduction-band bottom, (+3/−1) lies 2.62 eV below the conduction-band bottom, (−1/−3) lies 2.19 eV below the conduction-band bottom, the uncounted state at a charge of +1 misses being stable by 0.30 eV and the uncounted state at a charge of −2 misses being stable by 0.79 eV.", "No functional gave this defect settled charges or levels, so there are none to compare.", "The remaining notes are on the crystal's structure and ground state.", "The crystal lies 48 meV per atom above another structure of this formula, a measured one (COD 1528988) in space group P2_1/c."]}, "run_times": {"this_property": ["Our DFT code, r²SCAN single point (6 atoms, 150 k-points): 5 s on 4 vCPUs (AMD EPYC).", "Our DFT code, HSE06 single point with band energies (6 atoms, 72 k-points, bands at 3 k-points): 16 s on 16 vCPUs (AMD EPYC).", "Our DFT code, r²SCAN single point with band energies (6 atoms, 256 k-points, bands at 4 k-points): 7 s on 4 vCPUs (AMD EPYC).", "Our DFT code, r²SCAN DFPT Γ-point phonons, permittivity and Born charges with their ground state (6 atoms, 150 k-points, further k-points of its own for the field's response): 28 s on 4 vCPUs (AMD EPYC).", "pydefect, finite-size charge corrections, 57 runs: 2 to 4 s each on 4 vCPUs, summing to 2.3 min.", "Its runs, timed or not, include those on the perfect crystal, and the semilocal search for the defect's structures."]}}